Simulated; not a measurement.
{"formula": "Ra2AcOsO6", "space_group": "Fm-3m", "property": "refractive index and optical absorption", "method": {"name": "r²SCAN by independent particles, moved to HSE06's gap, without excitons, local fields, phonons or spin–orbit coupling", "program": "dft", "known_error": "We have no test on magnets, and in our tests on 54 other crystals with direct gaps over 1.2 eV, it missed the refractive index measured below the gap by 3% on average."}, "notes": ["In a magnet one shift for all transitions is crude, and those within an ion's own shell, which colour many such crystals, are missing. Its magnetic order, with its orbitals, has less symmetry than the given structure, and so adds to any difference between polarisations. Domains, or warmth, would average that part out. If p, d or f levels of Os form a band edge, spin–orbit coupling mixes them, which can brighten a weak or forbidden transition, though not one that parity forbids.", "Spin–orbit coupling, which is left out, may change the gap and this spectrum.", "The onsets share the error of HSE06's gap. In our one test on a magnet of a 4d or 5d metal HSE06's gap was about 2 eV wider than the measured one, and in 44 magnetic insulators of 3d metals it missed by 0.7 eV on average.", "The remaining notes are on the crystal's structure and ground state.", "Nearly all the compounds of Ra from which the hull is built are copies of like elements' compounds, so a missing competing phase is likelier than usual.", "The magnetic orders were compared without spin–orbit coupling, which is strong on Os, and can change which is lowest.", "r²SCAN can choose the wrong magnetic order, or give one to a crystal that really has none."], "caution": "Some of these results are doubtful; see the notes after them.", "structure": {"cell": {"a": 8.792}, "sites": [["Ra", "8c", 0.25, 0.25, 0.25], ["Ac", "4a", 0, 0, 0], ["Os", "4b", 0.5, 0.5, 0.5], ["O", "24e", 0.2761, 0, 0]], "relaxed_in": "r²SCAN", "starting_structure": "a guess, made by putting other elements into another crystal's structure, with its cell estimated from like compounds, by learned potentials and a fit to DFT's volumes"}, "values": {"refractive_index_at_long_wavelengths": 2.17, "electronic_permittivity": 4.72, "refractive_index_at_589_nm": 2.29, "abbe_number": null, "onset_of_direct_absorption_at_1_per_μm_eV": 2.85, "onset_above_band_gap_eV": 0.72, "onset_of_direct_absorption_at_10_per_μm_eV": 2.93, "direct_absorption_at_589_nm_per_μm": 0, "efficiency_of_an_ideal_solar_cell_0.5_μm_thick_by_direct_absorption_percent": 5.1}, "ground_state": {"method": "r²SCAN", "program": "dft", "energy_above_hull_meV_per_atom": 0, "magnetic_order": "antiferromagnetic"}, "notes_on_the_results": {"notes": ["Every transition is moved up by 1.14 eV, which makes the least direct gap 2.31 eV, as in HSE06. The band gap in HSE06 is 2.13 eV, and without phonons nothing is absorbed between the two.", "The transition across r²SCAN's least direct gap is weak: its Kane energy 2|p|²/m is 0.03 eV, as a mean over polarisations. That is summed over the 2 transitions within about 0.03 eV of the lowest. The first transition at that point whose mean Kane energy is 1 eV or more lies 2.58 eV higher.", "Direct absorption that is under 1 per μm, but can still matter in a thick piece, begins at the least direct gap of 2.31 eV.", "The polarisations' onsets lie close together: their spread, from where one reaches 1 per μm to where all do, is 0.06 eV.", "Up to 9 eV, the mean ε₂, smoothed by 0.1 eV, has peaks of 4.7 at 3.0 eV, 5.1 at 5.2 eV and 7.6 at 8.2 eV.", "The mean index rises by 0.1577 from 656 to 486 nm, for an Abbe number of 8.2, which doesn't count, since the crystal absorbs at or near those wavelengths.", "Sunlight (AM1.5G) offers 12.0 mA/cm² above the band gap of 2.13 eV, of which a film 500 nm thick on a mirror, with no reflection at its front, absorbs 3.1 by direct transitions. With only the radiative loss of a perfect absorber with that gap, a film's efficiency would be 5.1%.", "The order of its spins splits polarisations that the given structure makes alike, so the spread of the onsets is unsure, and the birefringence may owe something to that order.", "The remaining notes are on the crystal's structure and ground state.", "Without a U, the gap in r²SCAN of a compound with moments on an open d shell can be several times too narrow."]}, "run_times": {"this_property": ["HSE06 single point with band energies (20 atoms, 18 k-points, bands at 2 k-points, spin-polarised): 40 s on 32 vCPUs (Intel Xeon).", "r²SCAN single point with independent-particle optics, 2 runs (20 atoms, 108 k-points, spin-polarised): 25 s (1 k-point for the optics, 81 empty bands) and 6.3 min (123 empty bands, k·p interpolation between the k-points) on 16 vCPUs (AMD EPYC).", "Together these used 2.1 vCPU-hours."]}}